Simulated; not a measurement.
{"formula": "Cu2SnS3", "space_group": "Cc", "property": "relaxed structure and ground state", "method": {"name": "MS2", "program": "VASP 6.6.1", "in_general": "The crystal is relaxed with density functional theory in VASP, a plane-wave PAW code, using MS2, a meta-GGA functional, with spin. DFT starts from a learned potential's guess (PET-MAD or PET-OMat) where that lies near the starting structure, and from the starting structure too where the guess goes far. A few collinear magnetic orders are tried wherever a moment survives, and the relaxation keeps the starting symmetry unless such an order lowers it. All this is at 0 K, for perfectly ordered crystals, without zero-point energy, spin–orbit coupling, a Hubbard U or long-range dispersion forces. VASP gives the energies, forces and stresses, and our own optimiser moves the atoms and the cell, with the stress corrected for the finite cutoff. In our tests, runs on one structure settled in states up to 0.17 eV per atom apart, and volumes were up to 8% too small."}, "values": {"volume_Å3_per_atom": 20.01, "density_g_per_cm3": 4.73, "formation_energy_eV_per_atom": -0.278, "band_gap_eV": 0.0, "magnetic_order": "none"}, "structure": {"cell": {"a": 6.643, "b": 11.51, "c": 6.668, "beta": 109.64}, "sites": [["Cu", "4a", 0, 0.0816, 0], ["Cu", "4a", 0.0105, 0.2493, 0.5001], ["Sn", "4a", 0.0235, 0.4069, 0.0192], ["S", "4a", 0.3726, 0.0896, 0.1194], ["S", "4a", 0.3768, 0.2612, 0.6362], ["S", "4a", 0.4088, 0.4148, 0.136]], "relaxed_in": "MS2", "starting_structure": "a measured one from the Crystallography Open Database", "before_relaxation": {"space_group": "Cc", "cell": {"a": 6.656, "b": 11.525, "c": 6.658, "beta": 109.51}, "sites": [["Cu", "4a", 0, 0.0832, 0], ["Cu", "4a", 0.0045, 0.2475, 0.4996], ["Sn", "4a", 0.007, 0.4147, 0.0023], ["S", "4a", 0.3563, 0.0905, 0.0967], ["S", "4a", 0.3751, 0.2679, 0.6327], ["S", "4a", 0.4043, 0.4104, 0.1094]]}}, "measured": ["Measured at an unlisted temperature: a = 6.656 Å, b = 11.525 Å, c = 6.658 Å and β = 109.51° (Kumar et al., Journal of Materials Chemistry A, 2021; COD 7246217). The relaxed volume is 0.3% smaller. In the measured cell, the relaxed fractional coordinates put every atom within 0.12 Å of its measured place."], "notes_on_the_results": {"notes": ["Relaxed Cu₂SnS₃: space group Cc, 12 atoms in the primitive cell, 20.01 Å³ per atom, 4.73 g/cm³", "Neighbours: Cu1 has 4 S (1 at 2.29, 2 at 2.30 and 1 at 2.33 Å) [CuS₄ tetrahedron, angles 103 to 115°]. Cu2 has 4 S (2 at 2.29, 1 at 2.30 and 1 at 2.32 Å) [CuS₄ tetrahedron, angles 108 to 114°]. Sn has 4 S (2 at 2.41 and 2 at 2.51 Å) [SnS₄ tetrahedron, angles 102 to 115°]. S1 has 2 Cu at 2.32 and 2.33 Å and 2 Sn at 2.51 Å. S2 has 3 Cu (1 at 2.29 and 2 at 2.30 Å) and 1 Sn at 2.41 Å. S3 has 3 Cu (2 at 2.29 and 1 at 2.30 Å) and 1 Sn at 2.41 Å. The shortest Cu–Sn distance is 3.67 Å, Cu–Cu 3.79 Å and Sn–Sn 3.96 Å.", "Formation energy: −0.278 eV per atom, from fcc Cu (space group Fm-3m), white Sn (space group I4_1/amd; MS2 puts this form 43 meV per atom lower than grey Sn) and orthorhombic S₈ (space group Fddd).", "Magnetism: no moments. No lower state came from starting with parallel spins.", "Band gap (MS2): none, or under 0.05 eV, as the valence and conduction bands touch or nearly do. They are at most 0.02 eV apart, and the search goes no further. The density of states at the Fermi level, averaged over about 0.1 eV, is under 0.02 per eV per atom."]}, "run_times": {"this_calculation": ["VASP, MS2 single point, 2 runs (12 atoms, light settings): 6.3 min (108 k-points) and 11 min (3×3×3 k-mesh, spin-polarised) on 4 vCPUs.", "VASP, MS2 single point, 2 runs (12 atoms): 4.8 min (108 k-points, spin-polarised, light settings) and 10 min (6×6×6 k-mesh) on 16 vCPUs.", "The learned potential PET-OMat, finite-difference Hessian to precondition DFT's relaxation (12 atoms): 12 s on 4 vCPUs (AMD EPYC).", "VASP, MS2 relaxation (12 atoms, 84 k-points, 3 steps): 8.3 min on 16 vCPUs (AMD EPYC).", "VASP, MS2 single point with band energies (12 atoms, 192 k-points, bands at 661 k-points): 43 min on 16 vCPUs (AMD EPYC).", "Together these used 19 vCPU-hours."]}}